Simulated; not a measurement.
{"formula": "Ni7As", "space_group": "Fm-3m", "property": "Bader charges", "method": {"name": "r²SCAN, with Bader's analysis of the density", "program": "our DFT code", "known_error": "In our tests on over 100 crystals, our DFT code's and VASP's mean charges of an element differed by 0.01 e in the median, and by about 0.3 e at most, in perchlorates, where our DFT code's match a calculation with all the electrons."}, "notes": ["A Bader charge is not an oxidation state: in a salt it's usually smaller, and in an alloy it also counts how the atoms share the space.", "Our own script averages the atoms' charges, and gives any maximum of the density on a bond between two like atoms of a non-metal or metalloid to those atoms.", "Electrons between the atoms, as in an electride, count as an atom's unless the density has a maximum there.", "The remaining notes are on the crystal's structure and ground state.", "r²SCAN can give a metal moments that are too large, or that the real one lacks, and can choose the wrong order."], "structure": {"cell": {"a": 7.033}, "sites": [["Ni", "4a", 0, 0, 0], ["Ni", "24d", 0, 0.25, 0.25], ["As", "4b", 0.5, 0.5, 0.5]], "relaxed_in": "r²SCAN", "starting_structure": "a calculated one from the Alexandria database"}, "values": {"mean_charges_e": {"Ni": 0.02, "As": -0.15}, "mean_basin_volumes_Å3": {"Ni": 10.5, "As": 13.6}}, "ground_state": {"method": "r²SCAN", "program": "our DFT code", "energy_above_hull_meV_per_atom": 42, "magnetic_order": "ferromagnetic"}, "run_times": {"this_property": ["Our DFT code, r²SCAN single point with Bader charges (8 atoms, 1,024 k-points, spin-polarised): 44 s on 4 vCPUs (AMD EPYC)."]}}